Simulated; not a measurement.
{"formula": "LiPbI3", "space_group": "P2_1/m", "property": "refractive index and optical absorption", "method": {"name": "r²SCAN with spin–orbit coupling, by independent particles, with the shift that would give HSE06's gap without the coupling, and without excitons, local fields or phonons", "program": "dft", "known_error": "In our tests it missed 15 measured gaps of compounds of Tl, Pb or Bi by 0.4 eV on average, mostly too low, and eight refractive indices were 4% too high."}, "notes": ["Each transition is smeared by 0.1 eV, which limits how well an onset is placed.", "If this is a halide perovskite, its gap with the coupling is far too narrow: in our tests by 0.5 eV with germanium, and in static cubic cells by 1.1 to 2.1 with tin and 1.5 with lead.", "The remaining notes are on the crystal's structure and ground state.", "Without spin–orbit coupling, the gap in r²SCAN+rVV10 of a halide of Tl or Pb is typically about 10% too narrow.", "With spin–orbit coupling a gap in r²SCAN+rVV10 is usually too narrow, so it needn't be nearer the real one than the gap without."], "caution": "The crystal's structure or ground state is in some doubt; see the notes after the results.", "structure": {"cell": {"a": 7.645, "b": 4.639, "c": 10.892, "beta": 91.78}, "sites": [["Li", "2e", 0.1222, 0.25, 0.412], ["Pb", "2e", 0.4063, 0.25, 0.8316], ["I", "2e", 0.0439, 0.25, 0.6627], ["I", "2e", 0.4636, 0.25, 0.3452], ["I", "2e", 0.7603, 0.25, -0.0046]], "relaxed_in": "r²SCAN+rVV10", "starting_structure": "a calculated one from the Alexandria database"}, "values": {"refractive_index_at_long_wavelengths": 2.3, "electronic_permittivity": 5.3, "refractive_index_at_589_nm": 2.54, "refractive_index_at_589_nm_by_polarisation": {"at 6° from a": 2.43, "nearly perpendicular to the ab plane": 2.55, "along b": 2.62}, "birefringence_at_long_wavelengths": 0.104, "birefringence_at_589_nm": 0.191, "abbe_number": null, "onset_of_direct_absorption_at_1_per_μm_eV": 2.57, "onset_above_band_gap_eV": 0.03, "onset_of_direct_absorption_at_10_per_μm_eV": 2.89, "direct_absorption_at_589_nm_per_μm": 0, "efficiency_of_an_ideal_solar_cell_0.5_μm_thick_by_direct_absorption_percent": 10.7}, "ground_state": {"method": "r²SCAN+rVV10", "program": "dft", "energy_above_hull_meV_per_atom": 19, "magnetic_order": "none"}, "notes_on_the_results": {"notes": ["Every transition is moved up by 0.37 eV, which without the coupling would make the least direct gap 3.43 eV, as in HSE06. The coupling narrows r²SCAN's least direct gap by 0.86 eV, to 2.20 eV, which the shift makes 2.57 eV. It narrows r²SCAN's band gap by 0.80 eV, and the same change turns the 3.34 eV in HSE06 into 2.54 eV.", "Some polarisation reaches 1 per μm at 2.57 eV, and at 2.66 eV all of them do, a spread of 0.08 eV. The first polarisation lies along b and the last nearly perpendicular to the bc plane, 90° apart.", "Up to 10 eV, the mean ε₂, smoothed by 0.1 eV, has peaks of 7.2 at 3.7 eV, 6.7 at 4.8 eV and 4.7 at 7.9 eV.", "The mean index rises by 0.3186 from 656 to 486 nm, for an Abbe number of 4.8, which doesn't count, since the crystal absorbs at or near those wavelengths.", "Sunlight (AM1.5G) offers 5.7 mA/cm² above the band gap of 2.54 eV, of which a film 500 nm thick on a mirror, with no reflection at its front, absorbs 5.2. With only the radiative loss of a perfect absorber with that gap, a film's efficiency would be 10.7%.", "Without the coupling, by the same functional and shift, absorption would reach 1 per μm at 3.46 eV, which is 0.12 eV above its band gap of 3.34 eV; the spread between polarisations would be 0.37 eV; the index at 589 nm would be 2.37; the Abbe number would be 11.6; a film's efficiency would be 1.3%.", "The remaining notes are on the crystal's structure and ground state.", "Learned potentials relaxed some other structures of this formula and put them higher, and DFT didn't calculate them, so one may still be lower."]}, "run_times": {"this_property": ["r²SCAN single point, 2 runs (10 atoms): 15 s (24 k-points) and 28 s (96 k-points) on 4 vCPUs (Intel Xeon).", "r²SCAN single point with band energies (10 atoms, 24 k-points, bands at 69 k-points): 13 s on 16 vCPUs (Intel Xeon).", "r²SCAN single point with band energies, 2 runs (10 atoms, 24 k-points): 24 s (bands at 15 k-points) and 33 s (bands at 40 k-points) on 4 vCPUs (Intel Xeon).", "HSE06 single point with band energies (10 atoms, 30 k-points, bands at 8 k-points): 20 s on 16 vCPUs (AMD EPYC).", "r²SCAN+SOC single point with band energies (10 atoms, 24 k-points, with a search for the band edges over many further k-points): 8 s on 16 vCPUs (AMD EPYC).", "r²SCAN+SOC single point with independent-particle optics (10 atoms, 96 k-points, 768-point k-mesh for the optics, 266 bands): 17 min on 16 vCPUs (Intel Xeon).", "r²SCAN single point with independent-particle optics (10 atoms, 96 k-points, 768-point k-mesh for the optics, 133 bands): 79 s on 16 vCPUs (Intel Xeon).", "r²SCAN single point with independent-particle optics (10 atoms, 48 k-points, 24-point k-mesh for the optics, 133 bands, k·p interpolation between the k-points): 2.0 min on 4 vCPUs (Intel Xeon).", "Together these used 5.4 vCPU-hours."]}}